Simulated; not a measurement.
{"property": "XPS core-level shifts at a defect", "host": "monoclinic HfO₂", "formula": "HfO2", "space_group": "P2_1/c", "defect": "Hg on a site of Hf", "symbol": "Hg_Hf(-2)", "charge": -2, "series": ["Core-level shifts of the host's atoms around a guest on a site of Hf in monoclinic HfO₂"], "method": "Every value is calculated by DFT, and not measured, in the plane-wave PAW program VASP 6.6.1. The cell has 144 sites, on a lattice from r²SCAN in our DFT code, with one mean-value k-point, a cutoff of 410 eV and the PAW files Hf_sv_GW, Hg and O. The start is the lowest state of this charge in an earlier search of many sites, shapes and spins, in r²SCAN and HSE06. Its relaxation is in the meta-GGA r²SCAN, as a closed shell. That state's bonds, charges and core levels are used to choose at most three atoms, within 5.5 Å of the defect. On that structure, r²SCAN, the screened hybrid HSE06 and the GGA PBEsol give each one's binding energy as the difference of two total energies (ΔSCF), without and with a whole core hole. Its electron leaves the cell, the valence electrons relax, and the atoms and the other core electrons are held. The hole has no spin, and there is no spin–orbit coupling. Such an energy holds a constant of the PAW file, so only its shift is given, from a reference in the same supercell. Our own code aligns each cell with the perfect one by its far atoms' core levels, and takes out the potential of a charged defect's images, as Kumagai and Oba's point charges (Phys. Rev. B 89, 195205) in the crystal's calculated static permittivity. Bader charges are from critic2, with the smooth valence density summed in the whole density's basins, so they can differ from all-electron ones. The warm-ups start from neutral atoms' density, which in a charged cell draws a harmless warning from VASP's mixer (BRMIX).", "definitions": "A positive shift is to a higher binding energy. It's that between two peaks of one sample, with one Fermi level, in the limit of few defects. A defect that moves the Fermi level also moves all the peaks together, which isn't counted. A charged defect's own potential is counted, with no screening by free carriers or by a nearby defect of the other sign. The initial-state part is from the Kohn–Sham core level in the ground state, and the screening part is the rest, which is negative where the electrons screen the hole better than at the reference. The final state is the one that an SCF with a closed shell reached, and there are no satellites, widths or intensities. Few atoms lie beside a dilute defect, so a shift doesn't show that its peak could be seen. A small v is a vacancy.", "lab_check": "This method missed its lab check, whose mark was a mean miss of 25%. On 36 shifts of a host's atom with one or two known bonds changed, r²SCAN's mean miss was 0.63 eV, or 56% of the measured shifts' mean size (59% in HSE06 and 52% in PBEsol). Of the 34 that were measured at 0.3 eV or more, it gave 33 the right sign and 1 almost no shift, but it gave the smaller shift of Si–H in silicon the wrong sign. All are lines of O, C, Si, Ge or As, so no metal's line was checked, and none was measured at a lone defect in a bulk crystal. They are of the same bond at a surface, at an interface or in a film, where its strain, screening and charge differ. Our shift was too large in 13 of the 14 where our defect was charged (mostly O–H), and too small in 15 of the 22 where it was neutral. On 6 shifts between two forms of a guest, mostly in heavily doped or implanted samples, r²SCAN's mean miss was 2.55 eV (89%), with every sign right. Most of that miss is from two shifts in SiO₂ between forms of opposite charge, which it made about 2.5 times too large.", "known_error": "In our tests in r²SCAN, a cell about twice as large moved 35 shifts at 16 charged defects by a mean 0.02 eV (1.5% of their mean size) and at most 0.08, and 12 shifts at 6 neutral ones by a mean 0.04 eV (6%) and at most 0.15, at a deep defect in silicon. A cutoff of 600 eV with harder PAW files for the light elements moved 20 shifts by a mean 0.01 eV (0.7%). Like atoms' core levels in the perfect cells differ by up to 0.04 eV, and mostly by under 0.01, so a shift of under 0.1 eV means little. Searching 47 defects again, with three times the random moves, found a state that was over 0.1 eV lower at 5 of their 154 stable charges (3%), all in oxides.", "notes": ["Hg's own line isn't given, as this defect is the reference for Hg's other forms in this crystal.", "In our tests on a few gas molecules, this PAW file for Hf, with its frozen core, made Hf 4f shifts from the HfO₂ molecule's line about 0.3 eV (19%) larger than all-electron ΔSCF's in PySCF."], "lines": [{"line": "O 1s", "atom": "O3", "which": "the O whose bonds the defect changes most, or one of several such, which is on or near a site of its own, 2.2 Å from the nearest part of the defect", "neighbours_in_r²SCAN": "2 Hf at 1.96 to 2.05 Å and 1 Hg at 2.22 Å", "Bader_charge_in_r²SCAN_e": -1.22, "against": "the line of O on the same kind of site in the perfect crystal", "shift_eV": {"r²SCAN": -0.99, "HSE06": -1.0, "PBEsol": -0.94}, "shift_from_the_mean_line_of_all_its_sites_eV": {"r²SCAN": -1.23, "HSE06": -1.26, "PBEsol": -1.18}, "agreement_between_methods": "The three methods agree on the sign. They span 0.06 eV, or 6% of their mean size.", "parts_in_r²SCAN_eV": {"initial_state": -0.76, "screening": -0.23}, "alignment_and_images_included_in_r²SCAN_eV": -0.42, "reference_sites_in_r²SCAN": [{"share": 0.5, "neighbours": "4 Hf at 2.14 to 2.25 Å", "Bader_charge_e": -1.35, "shift_from_the_mean_eV": 0.24}, {"is_this_atom's": true, "share": 0.5, "neighbours": "3 Hf at 2.04 to 2.14 Å", "Bader_charge_e": -1.29, "shift_from_the_mean_eV": -0.24}]}, {"line": "Hf 4f", "atom": "Hf17", "which": "of the Hf at and around the defect, the one with the largest initial-state shift, which is on or near a site of its own, 3.9 Å from the nearest part of the defect", "neighbours_in_r²SCAN": "7 O at 1.95 to 2.32 Å", "Bader_charge_in_r²SCAN_e": 2.62, "against": "the line of Hf in the perfect crystal", "shift_eV": {"r²SCAN": -0.59, "HSE06": -0.6, "PBEsol": -0.58}, "agreement_between_methods": "The three methods agree on the sign. They span 0.02 eV, or 3% of their mean size.", "parts_in_r²SCAN_eV": {"initial_state": -0.57, "screening": -0.02}, "alignment_and_images_included_in_r²SCAN_eV": -0.41, "reference_sites_in_r²SCAN": [{"neighbours": "7 O at 2.04 to 2.25 Å", "Bader_charge_e": 2.65}]}], "structure_in_r²SCAN": {"shape": "One Hg lies on a 7-fold site of Hf, with 7 O at 2.20 to 2.47 Å.", "largest_force_eV_per_Å": 0.03, "triplet_above_the_closed_shell_at_this_structure_and_k_point_eV": 4.04, "nearest_and_most_shifted_atoms": {"columns": "atom, x, y and z (Å from the defect's middle), Bader charge (e), and initial-state shift (eV; Hf 4f and O 1s) from its own site in the perfect crystal, or for one of the defect's own atoms from its reference", "rows": ["Hg1 0.000 0.000 0.000 +1.15 –", "O2 1.901 1.047 0.388 -1.22 -0.66", "O3 1.136 -1.776 -0.680 -1.22 -0.76", "O4 -0.786 1.519 -1.485 -1.28 -0.56", "O5 0.743 -0.734 2.178 -1.25 -0.81", "O6 -1.251 1.611 1.319 -1.29 -0.61", "O7 -1.286 -1.220 -1.717 -1.31 -0.78", "O8 -1.765 -1.282 1.162 -1.31 -0.84", "Hf9 2.415 0.362 2.247 +2.63 -0.56", "Hf10 -2.269 2.515 -0.376 +2.65 -0.40", "Hf11 0.404 -2.233 -2.544 +2.64 -0.51", "Hf12 -2.214 -2.623 -0.366 +2.65 -0.42", "Hf13 -2.669 0.350 2.230 +2.65 -0.44", "Hf14 -0.478 -2.209 2.673 +2.63 -0.55", "Hf15 -1.828 0.353 -2.994 +2.64 -0.42", "O16 -3.454 1.004 0.336 -1.29 -0.43", "Hf17 2.890 2.541 -0.380 +2.62 -0.57", "O18 4.125 1.488 1.279 -1.35 -0.60"]}, "primitive_cell_Å": ["5.1136 0.0000 -0.0068", "0.0000 5.1816 0.0000", "-0.8647 0.0000 5.2237"], "supercell_matrix": [[-1, 2, -1], [1, 2, 1], [2, -1, -1]], "nearest_image_Å": 12.4}, "run_times": ["r²SCAN relaxation in VASP, with core levels and a triplet's single point (144 atoms): 958 s on 16 vCPUs (AMD EPYC).", "r²SCAN relaxation of the perfect cell in VASP, with core levels and Bader charges (144 atoms): 341 s on 16 vCPUs (AMD EPYC).", "r²SCAN single point in VASP, and its Bader charges in critic2, 2 runs (144 atoms): 187 to 274 s each on 16 vCPUs (AMD EPYC).", "r²SCAN single points without a core hole and with each, in VASP, from a semilocal warm-up, 3 runs (144 atoms): 580 to 891 s each on 16 vCPUs (AMD EPYC).", "HSE06 single point without a core hole, in VASP, from a semilocal warm-up, 2 runs (144 atoms): 1,096 to 2,169 s each on 16 vCPUs (AMD EPYC, Intel Xeon).", "HSE06 single point with a core hole, in VASP, from a semilocal warm-up, 5 runs (144 atoms): 1,254 to 2,286 s each on 16 vCPUs (AMD EPYC, Intel Xeon).", "PBEsol single points without a core hole and with each, in VASP, from a semilocal warm-up, 3 runs (144 atoms): 370 to 716 s each on 16 vCPUs (AMD EPYC, Intel Xeon).", "PBEsol single point without a core hole, in VASP, from a semilocal warm-up (144 atoms): 222 s on 16 vCPUs (AMD EPYC)."]}